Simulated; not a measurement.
{"formula": "Mg2Pd3Au3", "space_group": "Pmmm", "property": "relaxed structure and formation energy", "method": {"name": "r²SCAN", "program": "dft", "known_error": "On alloys and other crystals with few anions or none in our tests, it missed measured formation enthalpies by 0.05 eV per atom and volumes by 1.5% on average. Its competing phases and elements may have used one too. Put on one zero, their energies agreed within 0.13 meV per atom in nine of ten, but about one magnetic run in fifty ended in another state."}, "notes": ["A learned potential took the relaxation's first steps, and DFT finished it. No distortion of lower symmetry was looked for, except any that an order of spins or orbitals brings, so the crystal may be unstable against one.", "The values with spin–orbit coupling rest on a further run, with no atom moved. All the others leave it out.", "The hull is built from a list of measured and predicted phases of these elements, in the same method. Most of those were relaxed by a learned potential and then loosely by DFT, which in a few left the potential's cell as it was.", "In our tests the cohesive energies of 22 transition metals missed by 0.4 eV per atom on average, and a compound carries its elements' errors in proportion.", "The states at the Fermi level are averaged over about 0.1 eV.", "A label such as Pd1 counts that element's sites, in the structure's order.", "The formation energy is relative to hcp Mg, fcc Pd (ferromagnetic in r²SCAN, unlike the real metal; the moments lower that metal by about 10 meV per Pd atom) and fcc Au.", "Our list of phases has no other structure of this formula, so none was compared."], "structure": {"cell": {"a": 4.018, "b": 4.077, "c": 7.845}, "sites": [["Mg", "2q", 0, 0, 0.2413], ["Pd", "1b", 0.5, 0, 0], ["Pd", "1d", 0.5, 0, 0.5], ["Pd", "1e", 0, 0.5, 0], ["Au", "1g", 0, 0.5, 0.5], ["Au", "2t", 0.5, 0.5, 0.2455]], "relaxed_in": "r²SCAN", "before_relaxation": {"source": "a calculated one from the Alexandria database", "space_group": "Pmmm", "cell": {"a": 4.055, "b": 4.112, "c": 7.934}, "sites": [["Mg", "2q", 0, 0, 0.2416], ["Pd", "1b", 0.5, 0, 0], ["Pd", "1d", 0.5, 0, 0.5], ["Pd", "1e", 0, 0.5, 0], ["Au", "1g", 0, 0.5, 0.5], ["Au", "2t", 0.5, 0.5, 0.2459]]}}, "values": {"formation_energy_eV_per_atom": -0.555, "energy_above_hull_meV_per_atom": 0, "cohesive_energy_eV_per_atom": 3.8, "band_gap_eV": 0.0, "states_at_fermi_level_per_eV_per_atom": 0.21, "unenhanced_sommerfeld_coefficient_mJ_per_K2_per_mol_of_atoms": 0.5, "density_g_per_cm3": 12.39, "volume_Å3_per_atom": 16.06, "magnetic_order": "none", "formation_energy_with_spin_orbit_eV_per_atom": -0.562, "band_gap_with_spin_orbit_eV": 0.0, "states_at_fermi_level_with_spin_orbit_per_eV_per_atom": 0.22, "dimensions_of_bonding": 3, "is_polar": false, "nearest_neighbours_Å": {"Mg–Pd": 2.76, "Pd–Au": 2.78, "Au–Au": 2.83}, "neighbours": {"Mg": "6 Pd (2 at 2.76, 2 at 2.78 and 2 at 2.86 Å) and 6 Au (4 at 2.86 and 2 at 2.88 Å) [cuboctahedron]", "Pd1": "4 Mg at 2.76 Å, 4 Au at 2.80 Å and 4 Pd at 2.86 Å [cuboctahedron]", "Pd2": "8 Au (4 at 2.85 and 4 at 2.86 Å) and 4 Mg at 2.86 Å [cuboctahedron]", "Pd3": "4 Mg at 2.78 Å, 4 Au at 2.78 Å and 4 Pd at 2.86 Å [cuboctahedron]", "Au1": "4 Au at 2.83 Å, 4 Pd at 2.86 Å and 4 Mg at 2.88 Å [cuboctahedron]", "Au2": "6 Pd (2 at 2.78, 2 at 2.80 and 2 at 2.85 Å), 2 Au at 2.83 Å and 4 Mg at 2.86 Å [cuboctahedron]"}, "shortest_distances_of_other_pairs_Å": {"Mg–Mg": 3.79}, "lowest_mixture_of_other_formulas": [{"formula": "MgPdAu2", "space_group": "P4/mmm", "share_of_atoms": 0.5, "formation_energy_eV_per_atom": -0.536, "structure_is_from": "Alexandria"}, {"formula": "MgPd2Au", "space_group": "P4/mmm", "share_of_atoms": 0.5, "formation_energy_eV_per_atom": -0.541, "structure_is_from": "OQMD"}], "energy_above_that_mixture_meV_per_atom": -16}, "notes_on_the_results": {"notes": ["The relaxed crystal is itself among the listed phases, one from OQMD.", "No lower state came from starting with parallel spins."]}, "run_times": {"relaxation_and_ground_state": ["The learned potential PET-MAD, first guess at the structure, which DFT may not use (8 atoms): 15 s on 4 vCPUs (AMD EPYC).", "r²SCAN single point, 5 runs (8 atoms): from 11 s (64 k-points, spin-polarised) to 24 s (700 k-points) on 4 vCPUs (AMD EPYC), summing to 83 s.", "r²SCAN relaxation, 2 runs (8 atoms, 5 steps): 9 s (294 k-points) and 13 s (700 k-points) on 16 vCPUs (AMD EPYC).", "r²SCAN single point with band energies (8 atoms, 392 k-points, bands at 296 k-points): 12 s on 16 vCPUs (AMD EPYC).", "r²SCAN single point with density of states (8 atoms, 144 k-points, 1,152-point k-mesh for the density of states): 25 s on 4 vCPUs (AMD EPYC).", "r²SCAN+SOC single point with density of states (8 atoms, 144 k-points, 1,152-point k-mesh for the density of states): 30 s on 16 vCPUs (AMD EPYC).", "Together these used 25 vCPU-minutes."]}}